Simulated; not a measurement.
{"formula": "LaAg2Si2", "space_group": "I4/mmm", "property": "phonon spectrum", "method": {"name": "harmonic phonons by finite displacements in r²SCAN", "program": "The DFT code for the forces and phonopy 4.13 for the interpolation, with our own scripts for the force constants and sums", "known_error": "In our tests on crystals that r²SCAN makes metals without moments, the entropy at 298 K was typically 2% from the measured one and at worst 13% too low (13 crystals), the highest optical frequency at Γ, without any longitudinal shift, typically 4% and at worst 14% (14), and the zone's boundary wasn't tested."}, "notes": ["The force constants are from frozen waves at 10 distinct wavevectors, on a superlattice that is at least 12 Å across.", "The electrons are smeared by 0.15 eV, which weakens any anomaly that comes from the Fermi surface.", "The sums over the modes are given whether or not the crystal survives to each temperature, and leave out anharmonicity, thermal expansion and the electrons' part.", "The k-points can move a metal's low modes far: in our tests a denser mesh raised one by half in one metal, and made a large imaginary one real in another.", "An instability that the Fermi surface causes between the calculated wavevectors could be missed, as could a weak one to a uniform strain.", "The Debye temperature is that of a Debye spectrum with the same mean frequency, and can lie far from the usual one, which rests on the sound waves.", "The dispersion's lines are in the reciprocal axes of the conventional cell, and run from Γ up to the wave that doubles the primitive cell. A point with * is interpolated, which is least sure for the lowest branches, and can make a real mode imaginary.", "Wavevectors q are in the reciprocal axes of the conventional cell."], "structure": {"cell": {"a": 4.312, "c": 10.634}, "sites": [["La", "2a", 0, 0, 0], ["Ag", "4d", 0, 0.5, 0.25], ["Si", "4e", 0, 0, 0.39]], "relaxed_in": "r²SCAN", "starting_structure": "a measured one from the Crystallography Open Database"}, "values": {"has_imaginary_modes": false, "highest_frequency_cm-1": 430, "optical_frequencies_at_gamma_cm-1": [94, 94, 96, 110, 110, 125, 203, 221, 221, 256, 256, 430], "frequencies_at_zone_boundary_cm-1": {"q = (0, 0, 1)": [71, 71, 83, 83, 101, 101, 102, 103, 109, 232, 232, 239, 244, 244, 399], "q = (1/2, 0, 1/2)": [74, 77, 82, 87, 97, 105, 108, 122, 132, 225, 238, 242, 265, 275, 412], "q = (1/2, 1/2, 0)": [86, 88, 90, 93, 96, 114, 114, 120, 122, 230, 257, 262, 267, 283, 417]}, "dispersion_cm-1": {"(ζ, 0, 0)": {"ζ = 0": [0, 0, 0, 94, 94, 96, 110, 110, 125, 203, 221, 221, 256, 256, 430], "ζ = 1/4*": [47, 56, 82, 87, 92, 98, 111, 115, 120, 211, 226, 239, 249, 265, 424], "ζ = 1/2": [78, 78, 79, 91, 91, 107, 108, 120, 131, 226, 238, 242, 263, 275, 414], "ζ = 3/4*": [67, 74, 88, 90, 99, 100, 105, 116, 122, 235, 237, 245, 254, 255, 402], "ζ = 1": [71, 71, 83, 83, 101, 101, 102, 103, 109, 232, 232, 239, 244, 244, 399]}, "(ζ, ζ, 0)": {"ζ = 0": [0, 0, 0, 94, 94, 96, 110, 110, 125, 203, 221, 221, 256, 256, 430], "ζ = 1/8*": [38, 41, 60, 93, 93, 95, 111, 112, 122, 207, 226, 228, 256, 258, 427], "ζ = 1/4": [68, 71, 90, 93, 96, 99, 112, 115, 118, 217, 239, 245, 261, 262, 421], "ζ = 3/8*": [84, 85, 89, 93, 94, 113, 113, 119, 119, 227, 252, 258, 266, 275, 417], "ζ = 1/2": [86, 88, 90, 93, 96, 114, 114, 120, 122, 230, 257, 262, 267, 283, 417]}, "(0, 0, ζ)": {"ζ = 0": [0, 0, 0, 94, 94, 96, 110, 110, 125, 203, 221, 221, 256, 256, 430], "ζ = 1/4*": [25, 25, 36, 93, 93, 98, 109, 109, 127, 208, 224, 224, 255, 255, 424], "ζ = 1/2": [46, 46, 66, 91, 91, 100, 106, 106, 127, 221, 229, 229, 252, 252, 413], "ζ = 3/4*": [63, 63, 87, 87, 89, 102, 103, 103, 120, 232, 232, 234, 246, 246, 403], "ζ = 1": [71, 71, 83, 83, 101, 101, 102, 103, 109, 232, 232, 239, 244, 244, 399]}}, "density_of_states": {"bin_width_cm-1": 25, "percent_of_modes": [0, 1, 6, 27, 23, 3, 0, 0, 3, 14, 15, 1, 0, 0, 0, 0, 6, 0]}, "mean_frequency_cm-1": 168, "mean_frequency_by_element_cm-1": {"La": 108, "Ag": 101, "Si": 266}, "debye_temperature_of_the_mean_frequency_K": 323, "widest_gap_cm-1": 116, "branch_groups": [{"branches": 9, "range_cm-1": [0, 132], "kinetic_energy_percent": {"Ag": 63, "La": 33}}, {"branches": 5, "range_cm-1": [203, 283], "kinetic_energy_percent": {"Si": 93}}, {"branches": 1, "range_cm-1": [399, 430], "kinetic_energy_percent": {"Si": 99}}], "zero_point_energy_meV_per_atom": 31.3, "vibrational_free_energy_meV_per_atom": {"50 K": 31, "100 K": 26, "200 K": 6, "298 K": -25, "600 K": -164, "1000 K": -407}, "vibrational_entropy_J_per_K_mol_atoms": {"50 K": 4.2, "100 K": 12.7, "200 K": 25.9, "298 K": 34.9, "600 K": 51.7, "1000 K": 64.3}, "isochoric_heat_capacity_J_per_K_mol_atoms": {"50 K": 8.5, "100 K": 16.0, "200 K": 21.6, "298 K": 23.3, "600 K": 24.5, "1000 K": 24.8}, "isochoric_specific_heat_at_298_K_J_per_g_K": 0.283, "mean_on_site_force_constant_N_per_m": {"La": 102, "Ag": 74, "Si": 127}, "rms_displacement_along_one_axis_at_298_K_Å": {"La": 0.077, "Ag": 0.093, "Si": 0.082}, "rms_displacement_along_one_axis_at_0_K_Å": {"La": 0.035, "Ag": 0.041, "Si": 0.051}, "rms_displacement_by_axis_at_298_K_Å": {"La": {"c": 0.082, "perpendicular to c": 0.074}, "Ag": {"c": 0.092, "perpendicular to c": 0.094}, "Si": {"c": 0.077, "perpendicular to c": 0.084}}}, "ground_state": {"method": "r²SCAN", "program": "dft", "energy_above_hull_meV_per_atom": 0, "magnetic_order": "none"}, "notes_on_the_results": {"notes": ["The zone's boundary is listed only where a wave doubles the cell. The softest mode there has 94% of its kinetic energy on Ag, and moves the atoms mostly perpendicular to c. Ag moves furthest."]}, "run_times": {"this_property": ["r²SCAN single point (5 atoms, 1,024 k-points): 8 s on 4 vCPUs (AMD EPYC).", "r²SCAN single point, 35 runs: from 15 s (5 atoms, 1,024 k-points) to 80 s (20 atoms, 256 k-points) on 16 vCPUs (AMD EPYC), summing to 26 min.", "phonopy, phonon spectrum and thermal properties from given force constants (5 atoms): 2 s on 4 vCPUs (AMD EPYC).", "phonopy, phonon density of states from given force constants (5 atoms): 2 s on 4 vCPUs (AMD EPYC).", "phonopy, phonon dispersion from given force constants (5 atoms): 1 s on 4 vCPUs (AMD EPYC).", "Together these used 7.1 vCPU-hours."]}}